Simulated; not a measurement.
{"formula": "MgHg2Br6", "space_group": "C2/m", "property": "electric field gradients and quadrupole couplings", "method": {"name": "r²SCAN+rVV10", "program": "dft", "known_error": "These runs use's own PAW data, which differ from the ground state's."}, "notes": ["The gradients are for atoms at rest. Vzz is the tensor's principal value of largest size. A coupling is the size of eQVzz/h, for the isotope's tabulated quadrupole moment Q (Stone, IAEA, INDC(NDS)-0833, 2021). A site's number counts its element's sites in the structure's order.", "Spin–orbit coupling is left out, which can move the gradients at and beside Hg. In our tests it moved some heavy elements' by next to nothing, and Bi's in Bi₂Se₃ by over half.", "We haven't compared a gradient at Hg with measurement, so the known error doesn't cover it.", "The remaining notes are on the crystal's structure and ground state.", "The gap of a halide in r²SCAN+rVV10 is typically 25 to 35% too narrow, by our tests."], "caution": "Some of these results are doubtful; see the notes after them.", "structure": {"cell": {"a": 6.688, "b": 12.462, "c": 6.689, "beta": 103.31}, "sites": [["Mg", "2a", 0, 0, 0], ["Hg", "4h", 0, 0.15, 0.5], ["Br", "4i", 0.2678, 0, 0.7783], ["Br", "8j", 0.2226, 0.1595, 0.2415]], "relaxed_in": "r²SCAN+rVV10", "starting_structure": "a calculated one from the Alexandria database"}, "values": {"sites": {"Mg": {"Vzz_1e21_V_per_m2": -1.89, "asymmetry": 0.07, "isotope": "25Mg", "quadrupole_coupling_size_MHz": 9.1, "highest_NQR_line_MHz": 2.73}, "Hg": {"Vzz_1e21_V_per_m2": -37.7, "asymmetry": 0.21, "Vzz_axis": "towards a neighbouring Br", "isotope": "201Hg", "quadrupole_coupling_size_MHz": 353, "highest_NQR_line_MHz": 178}, "Br1": {"Vzz_1e21_V_per_m2": -4.25, "asymmetry": 0.87, "isotope": "79Br", "quadrupole_coupling_size_MHz": 31.7, "highest_NQR_line_MHz": 17.8}, "Br2": {"Vzz_1e21_V_per_m2": 36.4, "asymmetry": 0.71, "isotope": "79Br", "quadrupole_coupling_size_MHz": 272, "highest_NQR_line_MHz": 147}}}, "ground_state": {"method": "r²SCAN+rVV10", "program": "dft", "energy_above_hull_meV_per_atom": 45, "magnetic_order": "none"}, "notes_on_the_results": {"notes": ["Where the asymmetry is near 1, Vzz's sign and axis say little.", "The remaining notes are on the crystal's structure and ground state.", "The crystal's relaxation began in space group C2/c with 18 atoms in the primitive cell, and ended within 0.03 Å of the higher symmetry of space group C2/m."]}, "run_times": {"this_property": ["r²SCAN+rVV10 single point with electric field gradients (9 atoms, 160 k-points): 16 s on 4 vCPUs (Intel Xeon)."]}}